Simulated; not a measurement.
{"formula": "Ca4LuO(BO3)3", "space_group": "Cm", "property": "orbital make-up of the electronic states", "method": {"name": "r²SCAN, with Löwdin's projections of the states", "program": "our DFT code", "known_error": "In our tests on 61 crystals, our DFT code and VASP agreed within 0.05 eV on a centre and 1 point on a share nine times in ten, but another choice of orbitals often changes a share by 10 to 60% of itself, and typically moves a centre by 0.1 eV, or by 0.3 for an early metal's d and 0.7 for a metal's p."}, "notes": ["Our DFT code projects the states on free atoms' orbitals, made orthogonal by Löwdin's method, and our own script averages over energy, so counts and shares are approximate.", "A shell's centre is the mean energy of the middle 80% of its filled states, over all its element's atoms, and its marks are the means around their 10% and 90% points. Its count includes its share of the bonds, so a formally empty shell has one too.", "What a shell has below the lowest energy that is counted, as in the 2s bands of N, O and F, is left out, so its count can be short.", "Energies are from the valence-band top, and states are counted down to −12 eV. A shell may have gaps between its marks, so its centre is a mean and needn't be a level. Weight in a distant band can pull a mark far out, and the centre too.", "The shares of the highest filled and the lowest empty state are means over any states that are degenerate with them. Those within 0.3 eV can differ, since a flatter band nearby can outweigh that state.", "The empty d shell of Ca is projected on for the shares, and not for the counts.", "The d shells of Ca and Lu are wide enough to take in part of the neighbours' states, so their weight in the filled states can be too high.", "r²SCAN puts Lu's filled 4f levels too high, so their centre is too shallow, and their share of the highest filled states can be too high.", "These states are calculated without spin–orbit coupling, which would split Lu 4f.", "The remaining notes are on the crystal's structure and ground state.", "The gap in r²SCAN is typically 20 to 30% too narrow, by our tests."], "caution": "Some of these results are doubtful; see the notes after them.", "structure": {"cell": {"a": 8.043, "b": 15.949, "c": 3.487, "beta": 101.05}, "sites": [["Ca", "4b", 0, 0.1116, 0], ["Ca", "4b", 0.1177, 0.3172, 0.3208], ["Lu", "2a", 0.3632, 0, 0.6772], ["B", "2a", 0.7293, 0, 0.3715], ["B", "4b", 0.306, 0.1935, 0.752], ["O", "2a", 0.1943, 0, 0.1], ["O", "2a", 0.5545, 0, 0.2754], ["O", "4b", 0.146, 0.1745, 0.5559], ["O", "4b", 0.3158, 0.4253, 0.4194], ["O", "4b", 0.3318, 0.2677, 0.9531], ["O", "4b", 0.4395, 0.1386, 0.7441]], "relaxed_in": "r²SCAN", "starting_structure": "a calculated one from the Open Quantum Materials Database"}, "values": {"filled_shells": {"Lu 5d": {"electrons_per_atom": 1.2, "centre_eV": -2.37, "lower_mark_eV": -5.0, "upper_mark_eV": -0.7}, "Lu 4f": {"electrons_per_atom": 14.0, "centre_eV": -1.64, "lower_mark_eV": -2.0, "upper_mark_eV": -1.0}, "B 2p": {"electrons_per_atom": 1.1, "centre_eV": -4.13, "lower_mark_eV": -4.7, "upper_mark_eV": -3.2}, "O 2p": {"electrons_per_atom": 5.1, "centre_eV": -2.28, "lower_mark_eV": -5.0, "upper_mark_eV": -0.4}}, "shares_within_0.3_eV_of_the_valence_band_top_percent": {"O 2p": 92, "Lu 4f": 3, "Ca 3d": 3, "the rest": 2}, "shares_within_0.3_eV_of_the_conduction_band_bottom_percent": {"Ca 3d": 25, "Lu 5d": 7, "O 2p": 4, "B 2p": 2, "the rest": 62}, "shares_of_the_highest_filled_state_percent": {"O 2p": 96, "Ca 3d": 3, "the rest": 1}, "shares_of_the_lowest_empty_state_percent": {"Ca 3d": 19, "Lu 5d": 4, "O 2p": 2, "B 2p": 2, "the rest": 73}}, "ground_state": {"method": "r²SCAN", "program": "our DFT code", "energy_above_hull_meV_per_atom": 7, "magnetic_order": "none"}, "notes_on_the_results": {"notes": ["The rest of the states lies in shells that aren't named, such as most elements' outer s, or in no orbital, as between the atoms. At the conduction-band bottom it is so large that the named shells are a poor description. Most metals' empty p shells aren't projected on, so their neighbours' counts and shares take in part of that weight."]}, "run_times": {"this_property": ["Our DFT code, r²SCAN single point with density of states, 2 runs (18 atoms, 128 k-points, 1,024-point k-mesh for the density of states): 54 to 61 s each on 16 vCPUs (AMD EPYC).", "Of these, the runs added for the analysis of the shells (methods run: r²SCAN) used 16 vCPU-minutes.", "Of these, the runs added for the analysis of the band edges (methods run: r²SCAN) used 14 vCPU-minutes.", "A calculation may also rest on runs that weren't added for it."]}}